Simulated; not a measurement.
{"formula": "Sr3(AsO4)2", "space_group": "P2_1/c", "property": "orbital make-up of the electronic states", "method": {"name": "r²SCAN, with Löwdin's projections of the states", "program": "our DFT code", "known_error": "In our tests on 61 crystals, our DFT code and VASP agreed within 0.05 eV on a centre and 1 point on a share nine times in ten, but another choice of orbitals often changes a share by 10 to 60% of itself, and typically moves a centre by 0.1 eV, or by 0.3 for an early metal's d and 0.7 for a metal's p."}, "notes": ["Our DFT code projects the states on free atoms' orbitals, made orthogonal by Löwdin's method, and our own script averages over energy, so counts and shares are approximate.", "A shell's centre is the mean energy of the middle 80% of its filled states, over all its element's atoms, and its marks are the means around their 10% and 90% points. Its count includes its share of the bonds, so a formally empty shell has one too.", "What a shell has below the lowest energy that is counted, as in the 2s bands of N, O and F, is left out, so its count can be short.", "Energies are from the valence-band top, and states are counted down to −12 eV, or −17 for As 4s. A shell may have gaps between its marks, so its centre is a mean and needn't be a level. Weight in a distant band can pull a mark far out, and the centre too.", "The shares of the highest filled and the lowest empty state are means over any states that are degenerate with them. Those within 0.3 eV can differ, since a flatter band nearby can outweigh that state.", "The empty d shell of Sr is projected on for the shares, and not for the counts.", "The d shell of Sr is wide enough to take in part of the neighbours' states, so its weight in the filled states can be too high.", "The remaining notes are on the crystal's structure and ground state.", "The gap in r²SCAN is typically 20 to 30% too narrow, by our tests."], "caution": "Some of these results are doubtful; see the notes after them.", "values": {"filled_shells": {"As 4s": {"electrons_per_atom": 0.5, "centre_eV": -7.27, "lower_mark_eV": -8.1, "upper_mark_eV": -7.2}, "As 4p": {"electrons_per_atom": 1.2, "centre_eV": -3.83, "lower_mark_eV": -4.1, "upper_mark_eV": -2.9}, "O 2p": {"electrons_per_atom": 5.1, "centre_eV": -1.54, "lower_mark_eV": -4.4, "upper_mark_eV": -0.1}}, "shares_within_0.3_eV_of_the_valence_band_top_percent": {"O 2p": 96, "Sr 4d": 2, "the rest": 2}, "shares_within_0.3_eV_of_the_conduction_band_bottom_percent": {"O 2p": 10, "As 4s": 7, "Sr 4d": 3, "the rest": 79}, "shares_of_the_highest_filled_state_percent": {"O 2p": 97, "Sr 4d": 1, "the rest": 1}, "shares_of_the_lowest_empty_state_percent": {"O 2p": 8, "As 4s": 7, "Sr 4d": 3, "the rest": 83}}, "structure": {"cell": {"a": 5.924, "b": 10.481, "c": 9.447, "beta": 128.99}, "sites": [["Sr", "2a", 0, 0, 0], ["Sr", "4e", 0.161, 0.141, 0.6776], ["As", "4e", 0.3178, 0.6918, 0.3196], ["O", "4e", 0.0825, 0.5918, 0.1457], ["O", "4e", 0.2057, 0.6548, 0.7689], ["O", "4e", 0.3323, 0.6494, 0.499], ["O", "4e", 0.3537, 0.1737, 0.1264]], "relaxed_in": "r²SCAN", "starting_structure": "a calculated one from the Alexandria database"}, "ground_state": {"method": "r²SCAN", "program": "our DFT code", "energy_above_hull_meV_per_atom": 73, "magnetic_order": "none"}, "notes_on_the_results": {"notes": ["The rest of the states lies in shells that aren't named, such as most elements' outer s, or in no orbital, as between the atoms. At the conduction-band bottom it is so large that the named shells are a poor description. Most metals' empty p shells aren't projected on, so their neighbours' counts and shares take in part of that weight.", "The remaining notes are on the crystal's structure and ground state.", "The crystal's relaxation moved far from the starting structure.", "The crystal lies 73 meV per atom above another structure of this formula, one from the Materials Project in space group R-3m."]}, "run_times": {"this_property": ["Our DFT code, r²SCAN single point with density of states, 2 runs (26 atoms, 60 k-points, 480-point k-mesh for the density of states): 64 to 78 s each on 16 vCPUs (AMD EPYC).", "Of these, the runs added for the analysis of the shells (methods run: r²SCAN) used 17 vCPU-minutes.", "Of these, the runs added for the analysis of the band edges (methods run: r²SCAN) used 21 vCPU-minutes.", "A calculation may also rest on runs that weren't added for it."]}}